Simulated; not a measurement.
{"formula": "Y5Mg4Al", "space_group": "P4/mmm", "property": "plasma frequency and Fermi velocity", "method": {"name": "r²SCAN", "program": "The DFT code and BoltzTraP2 26.3.1", "known_error": "In our tests on 28 metals, its plasma frequencies missed the measured ones by 13% in the median and were mostly too high, most of all in the magnets Fe and FeSn, at 1.7 and 2.6 times the measured."}, "notes": ["BoltzTraP2 interpolated the bands from 546 irreducible k-points. The sums over the Fermi surface are at 300 K, without spin–orbit coupling. The plasma frequency is Drude's, unscreened. All electrons are taken to have one mean free path λ, which isn't calculated. Correlations that make electrons heavier are left out.", "These are the figures of the magnetic order that is given, and can change much with that order."], "caution": "The crystal's structure or ground state is in some doubt; see the notes after the results.", "values": {"plasma_frequency_eV": 2.69, "rms_fermi_velocity_1e5_m_per_s": 3.35, "resistivity_times_mean_free_path_1e-16_ohm_m2": 25.2, "lowest_plasma_frequency_eV": 2.29, "highest_plasma_frequency_eV": 2.87, "resistivity_times_mean_free_path_along_best_axis_1e-16_ohm_m2": 21.7, "resistivity_times_mean_free_path_along_worst_axis_1e-16_ohm_m2": 37.4, "spin_polarisation_of_current_percent": 5}, "structure": {"cell": {"a": 3.74, "c": 19.149}, "sites": [["Y", "1a", 0, 0, 0], ["Y", "2g", 0, 0, 0.2054], ["Y", "2g", 0, 0, 0.4089], ["Mg", "2h", 0.5, 0.5, 0.1029], ["Mg", "2h", 0.5, 0.5, 0.3065], ["Al", "1d", 0.5, 0.5, 0.5]], "relaxed_in": "r²SCAN", "starting_structure": "a calculated one from the Alexandria database"}, "ground_state": {"method": "r²SCAN", "program": "dft", "energy_above_hull_meV_per_atom": 9, "magnetic_order": "ferromagnetic", "kind_of_order_is_decided_in_this_method": false}, "notes_on_the_results": {"notes": ["The plasma frequency is 2.87 eV in the ab plane and 2.29 along c, with a root mean square of 2.69.", "The resistivity times λ is 21.7 × 10⁻¹⁶ Ω m² in the ab plane and 37.4 along c, with a harmonic mean of 25.2.", "The mean plasma frequency is 1.95 eV for the majority spin and 1.86 eV for the minority spin, which add in squares. In these sums the two spins have 0.35 and 0.31 states per eV and atom, with root-mean-square velocities of 3.33 and 3.37 × 10⁵ m/s. With one relaxation time, the current's spin polarisation is 5%, in favour of the majority spin.", "The remaining notes are on the crystal's structure and ground state.", "The magnetic order is undecided, since the lowest states are too close to rank with confidence. DFT often gives a metal weak moments that the real one lacks, so this one's may not be real."]}, "run_times": {"this_property": ["r²SCAN single point with band energies, 7 runs (10 atoms, 507 k-points, spin-polarised): from 16 s (bands at 100 k-points) to 37 s (bands at 320 k-points) on 16 vCPUs (AMD EPYC), summing to 3.0 min.", "BoltzTraP2, band interpolation and Boltzmann transport, 4 runs (10 atoms, 18 bands): from 4 s (220 irreducible k-points) to 8 s (546 irreducible k-points) on 4 vCPUs (AMD EPYC), summing to 23 s.", "Together these used 49 vCPU-minutes."]}}